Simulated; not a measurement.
{"material": "amorphous Sn₅₅Ga₂₅Si₂₀ oxide", "nominal_atomic_percent": {"Ga": 8.7, "O": 65.22, "Si": 6.96, "Sn": 19.13}, "how_its_cells_were_made": "The learned potential PET-MAD-S 1.6 cooled 6 melts of about 100 atoms (starting temperature 3200 to 3800 K) at 71 to 83 K/ps, with its pressure corrected to DFT's, to 45% of their starting temperature, and then to 300 K in a few ps. VASP, in r²SCAN+rVV10 without spin, then relaxed each glass's atoms and volume at 0 K. Springs kept the hot anions from pairing. So fast a quench leaves more disorder than a real glass has, and the composition may really crystallise or unmix.", "cell": "Number 6 of 6. One cell's values scatter about the glass's.", "atoms_in_the_cell": {"Ga": 8, "O": 66, "Si": 7, "Sn": 20}, "structure": {"method": "A learned potential's quench, last relaxed in r²SCAN+rVV10 by our DFT code.", "cubic_cell_side_angstrom": 10.826, "positions_angstrom": {"Ga": [[0.58, 3.14, 7.68], [6.25, 9.41, 5.39], [2.0, 4.0, 10.07], [2.94, 4.74, 7.28], [10.51, 7.78, 1.87], [10.67, 8.72, 9.5], [8.45, 0.27, 10.8], [0.56, 10.55, 6.92]], "O": [[4.85, 0.81, 1.98], [9.46, 1.79, 10.4], [3.85, 9.24, 2.27], [2.76, 3.46, 5.8], [9.54, 3.13, 7.37], [0.56, 1.17, 8.31], [5.04, 4.4, 5.28], [4.81, 9.84, 10.59], [6.79, 3.38, 0.55], [4.69, 4.46, 8.07], [9.98, 7.58, 0.12], [3.48, 7.06, 0.4], [0.21, 7.04, 8.66], [4.69, 1.79, 10.12], [1.82, 10.36, 3.44], [9.1, 4.48, 0.36], [7.36, 0.2, 9.27], [9.67, 6.92, 6.16], [10.1, 9.61, 7.92], [1.57, 8.09, 1.79], [8.91, 0.77, 6.57], [4.08, 7.81, 8.81], [2.23, 0.17, 0.73], [5.8, 10.11, 3.8], [5.29, 5.73, 10.31], [1.62, 2.39, 0.06], [7.0, 3.29, 8.72], [2.35, 4.91, 2.76], [9.84, 2.67, 4.85], [10.41, 1.07, 2.95], [3.64, 10.58, 7.86], [0.25, 3.52, 2.63], [1.07, 5.17, 0.53], [8.76, 5.43, 8.86], [0.12, 3.99, 9.34], [10.67, 6.09, 2.59], [5.35, 8.04, 6.31], [2.72, 5.56, 9.18], [7.86, 8.28, 8.53], [5.1, 1.92, 7.53], [10.58, 10.14, 5.16], [3.9, 6.8, 3.58], [7.42, 5.48, 2.13], [2.39, 3.06, 8.24], [6.32, 7.82, 1.69], [8.52, 3.04, 2.53], [8.04, 9.0, 5.7], [3.48, 9.33, 5.04], [10.33, 9.33, 2.9], [4.33, 1.56, 4.97], [3.15, 6.52, 6.4], [10.09, 10.18, 10.66], [1.57, 9.39, 9.76], [8.71, 7.62, 2.98], [1.66, 0.87, 6.0], [7.41, 2.83, 5.73], [6.72, 5.65, 6.65], [1.03, 4.92, 6.94], [7.61, 10.57, 1.42], [6.23, 10.35, 7.05], [6.63, 6.97, 4.21], [1.56, 8.77, 7.03], [3.65, 3.9, 0.37], [0.83, 7.55, 4.69], [2.81, 2.04, 2.88], [4.97, 4.23, 2.7]], "Si": [[9.92, 2.6, 3.24], [7.91, 4.1, 1.46], [8.87, 2.29, 6.1], [0.24, 10.6, 3.63], [3.97, 6.5, 9.71], [7.24, 6.97, 2.72], [0.83, 4.93, 2.16]], "Sn": [[3.26, 1.64, 6.78], [8.13, 6.7, 7.47], [2.45, 8.27, 3.62], [3.84, 0.15, 3.66], [0.69, 0.72, 10.25], [3.71, 3.38, 4.04], [3.99, 5.64, 1.79], [3.42, 1.82, 0.95], [5.4, 3.73, 9.96], [2.88, 9.12, 0.43], [0.87, 6.88, 6.69], [10.35, 5.81, 10.11], [5.34, 0.26, 8.88], [8.16, 10.05, 7.58], [6.09, 3.65, 6.88], [3.56, 8.68, 7.06], [5.09, 6.37, 5.26], [5.84, 9.8, 1.66], [9.62, 8.33, 4.65], [8.87, 3.38, 9.38]]}}, "density": {"method": "The volume that VASP's r²SCAN+rVV10 gave after the learned potential's quench.", "known_error": "It was 4% from the measured density (root mean square) in 45 oxide glasses and dense films.", "g_per_cm3": 5.48}, "thermal_conductivity": {"method": "Calculated by the harmonic theory of Allen and Feldman, in r²SCAN+rVV10 without spin, by our plane-wave PAW DFT code. That relaxed the cell's atoms again at its volume, to 0.003 eV/Å, and found its force constants by perturbation theory, at 500 eV and Γ. They were interpolated to 4×4×4 wavevectors, with the long-ranged forces of the Born charges. A mode's diffusivity sums its couplings to the others by the heat flux, and we gave that sum's delta function a Gaussian's standard deviation of 1.2 meV, which is four spacings of the lower half of the modes. The modes have Bose–Einstein statistics, and the structure is frozen at every temperature. Anharmonicity, the long free paths of sound waves, any electrons' heat and a film's interfaces are left out.", "known_error": "It usually reads low, and it failed its check on films. For about 55 bulk oxide glasses at room temperature, it gave a median 0.8 of the measured value, and 0.65 to 1.1 for eight in ten. About a quarter of those were measured as diffusivities, which we multiplied by our own heat capacities. For 19 oxide and nitride films the median was 0.8 too, but that range was 0.5 to 1.6, and it predicted the changes between one laboratory's films no better than assuming none. In–Zn and In–Ga–Zn oxides read 0.45 to 0.75, and no oxide of Hf or Zr could be checked. Other temperatures are nearly unchecked, and the cold values can be much lower still, as Si₃N₄'s was at 100 K.", "at_300_k_w_per_m_k": 0.791, "along_x_y_and_z_at_300_k_w_per_m_k": [0.737, 0.87, 0.765], "by_temperature_w_per_m_k": {"100 K": 0.422, "150 K": 0.57, "200 K": 0.672, "250 K": 0.742, "300 K": 0.791, "400 K": 0.851, "500 K": 0.885, "600 K": 0.905}}, "dielectric_response": {"method": "Perturbation theory in r²SCAN+rVV10 by our DFT code, on a shifted 2×2×2 mesh, with the ions' part from the harmonic modes at Γ. One soft mode can dominate that part in a cell.", "known_error": "These weren't themselves checked against measurements. In 356 oxide cells both constants were a median 2% above those of a method in VASP, whose static constant erred by about 25% against measured oxides. That one was 1.6 to 1.8 times too high for five of nine films with much La or Zr, and only 0.4 to 0.6 of the four highest measured constants, those of Nb₂O₅, SrTa₂O₆, LaLuO₃ and a bismuth borate.", "electronic_dielectric_constant": 3.7, "static_dielectric_constant": 12.9, "mean_born_charges_e": {"Ga": 3.1, "O": -1.97, "Si": 3.5, "Sn": 4.04}}, "run_times": ["r²SCAN+rVV10 relaxation, perturbation theory with a field and Allen–Feldman sums in our DFT code (101 atoms): 674 s on 16 vCPUs (AMD EPYC)."]}